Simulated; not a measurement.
{"film": "amorphous InGaZnO₄ of low density (5.53 g/cm³)", "defect": "an oxygen vacancy", "method": "Plane-wave PAW DFT in VASP 6.6.1, with the potentials In_d, Ga_d_GW, Zn, O and H, at 450 eV, in a periodic amorphous cell of about 72 metal atoms, made self-consistent at the one k-point (¼, ¼, ¼). Each run begins with a rough one in PBEsol, which in a charged cell gives a BRMIX warning, as it starts from neutral atoms. Every run is a single point at a structure that r²SCAN relaxed in our DFT code, in a cell that a learned potential had quenched. A defect's structure is a minimum from a search about one site. It needn't be the lowest there, nor its charge the stable one. The cell has one defect for about 100 O, and a uniform background cancels any charge. Its O are matched to the perfect film's by the least movement, which also names any vacant site, and a distance from the defect is from the nearest of that site and its H. r²SCAN and LAK are meta-GGAs, and HSE06 is a screened hybrid. A quadrupole coupling, as NMR sees it, is C_Q = eQV_zz/h, where V_zz is the largest principal value in size of the electric field gradient at the nucleus, with the atoms at rest and no spin. η is that tensor's asymmetry, from 0 to 1, and near 1 the sign of C_Q means little. Q is 2.85783 for ²H, −25.58 for ¹⁷O, 772 for ¹¹⁵In, 107 for ⁷¹Ga and 122 for ⁶⁷Zn, in mb (Pyykkö, Mol. Phys. 116, 1328, 2018), the last good to 8%. The cores are frozen, so their polarisation is left out. The atoms described are any H, any hydroxyl's O, the nearest metal to any H on metal and, where electrons are trapped, the nearby metal or pair of metals whose spheres gain most s electrons in r²SCAN. Beside an H, those must also match the metals that hold the electrons in our DFT code. If that leaves no O or no metal, the most changed one is added, which is that within 4 Å whose 1s level the defect moves most, up or down. In, Ga and Zn count as bonded to O within 2.65, 2.35 and 2.5 Å, and to H within 2.45, 2.2 and 2.25, and H to O within 1.3.", "film's_making": "The film is modelled by 8 cubic, periodic and stoichiometric cells of 168 atoms, with no surface and no hydrogen of their own. A learned potential cooled each from a melt, at 10 K/ps from 1,900 to 700 K, in a swollen box that it then released, which left it less dense, with wider voids. r²SCAN relaxed the cells to zero pressure, though a cube keeps a shear stress of about 1 GPa, and aged them: it put a vacancy (neutral, and +2) or a proton at each O, or a hydride beside each metal atom, relaxed, undid that and relaxed again, and kept any form that was over 0.04 eV lower with no O–O or metal–metal bond. A wider search can still find lower ones. A sputtered or ALD film isn't made so, and its structure may differ.", "known_errors": "Against PySCF's r²SCAN with all electrons in 11 small molecules, the gradients at In, Ga and Zn were on average 10 to 12% too small with the usual potentials, and 2 to 4% with semicore ones, which free the next s and p shells. With either they were about 4% too small at O, and 3% too large at H. In four cells of amorphous InGaZnO₄, semicore potentials raised In's by 10%, Ga's by 9% and Zn's by 4%. No value here is corrected for that. In five defects' cells with the usual potentials, a cutoff of 600 eV or four k-points moved an element's in r²SCAN by under 1% on average. No larger cell was tried, and no second code has repeated a film.", "lab_check": "Against seven measured couplings of Zn, Ga and O in crystalline oxides and hydroxides, r²SCAN's median miss was 20%, which misses our bar of 15%, LAK's 20% and HSE06's 18%. r²SCAN's were 20 to 26% too small at three Ga, 43% at the one Zn, and up to 17% too large at three O. With semicore potentials, which we tried afterwards, its median miss was 18%. We found none at In or H, or in a film.", "series": "Quadrupole couplings: oxygen vacancies in amorphous InGaZnO₄ of low density (5.53 g/cm³)", "cell": {"name": "cell 5, site 152", "atoms_with_no_defect": "In24 Ga24 Zn24 O96", "side_Å": 13.09, "film's_density_g/cm³": 5.53}, "charge": "0", "metals_about_the_vacant_site_in_the_perfect_film": "In2Zn2", "atoms_within_4_Å_of_the_defect_or_described_below,_by_their_numbers_in_this_cell,_xyz_in_Å": "the vacant site: 0.00 0.00 0.00; In 7: -0.67 -0.16 1.40; In 1: 1.88 -0.19 -0.38; Zn 60: -0.56 -2.31 -0.40; O 107: -0.99 -1.22 -1.98; O 140: 1.70 1.79 0.54; O 119: 1.53 -2.51 -0.24; O 142: -2.61 0.89 1.26; O 106: -1.77 -2.16 1.27; Zn 54: 0.61 3.04 -0.36; O 81: 2.78 -0.50 1.53; O 154: -0.20 0.97 3.07; O 76: 0.61 2.31 -2.19; O 84: 0.51 -1.62 2.77; Ga 26: -2.75 2.25 0.08; Zn 56: -2.61 -0.32 -2.45; O 115: -2.86 1.46 -1.65; O 164: -1.31 3.39 -0.26; In 5: 1.69 1.73 2.74; In 9: 2.15 -2.52 1.92; O 126: 3.58 -0.12 -1.69; In 6: -1.35 2.55 -2.73", "about_this_form": ["In r²SCAN this form's highest filled level lies 0.3 to 0.7 eV under the conduction edge. "], "nuclei": [{"nucleus": "¹⁷O of atom 107", "is": "the most changed O within 4 Å", "neighbours_(and_how_many_O_each_metal_has)": "Ga at 1.83 Å (4 O), Zn at 1.91 Å (4 O), Zn at 1.97 Å (4 O)", "from_the_defect_Å": 2.53, "in_the_perfect_film": "Ga at 1.80 Å (4 O), Zn at 1.88 Å (4 O), Zn at 1.95 Å (5 O)", "moved_from_there_Å": 0.2, "in_the_perfect_film_in_r²SCAN": {"C_Q_MHz": 5.1, "η": 0.38}, "C_Q_MHz": {"r²SCAN": 4.7, "LAK": 4.36, "HSE06": 4.88}, "η": {"r²SCAN": 0.22, "LAK": 0.24, "HSE06": 0.21}}, {"nucleus": "¹¹⁵In of atom 7", "is": "a metal with a share of the trapped electrons", "neighbours": "O at 2.07, 2.21, 2.29 and 2.32 Å; nearest metal Zn at 2.80 Å", "from_the_defect_Å": 1.55, "in_the_perfect_film": "O at 2.03, 2.09, 2.15, 2.15 and 2.27 Å; nearest metal Zn at 2.99 Å", "moved_from_there_Å": 0.54, "s_electrons_gained_in_r²SCAN": 0.13, "in_the_perfect_film_in_r²SCAN": {"C_Q_MHz": -244, "η": 0.35}, "C_Q_MHz": {"r²SCAN": -288, "LAK": -290, "HSE06": -305}, "η": {"r²SCAN": 0.43, "LAK": 0.41, "HSE06": 0.41}}, {"nucleus": "¹¹⁵In of atom 1", "is": "a metal with a share of the trapped electrons", "neighbours": "O at 2.13, 2.15, 2.19 and 2.35 Å; nearest metal In at 3.10 Å", "from_the_defect_Å": 1.92, "in_the_perfect_film": "O at 2.10, 2.11, 2.15, 2.21 and 2.24 Å; nearest metal Zn at 2.93 Å", "moved_from_there_Å": 0.27, "s_electrons_gained_in_r²SCAN": 0.07, "in_the_perfect_film_in_r²SCAN": {"C_Q_MHz": -143, "η": 0.23}, "C_Q_MHz": {"r²SCAN": -91, "LAK": -93, "HSE06": -101}, "η": {"r²SCAN": 0.62, "LAK": 0.7, "HSE06": 0.62}}], "other_atoms_within_4_Å": {"columns": "the atom (and its neighbours), its distance from the defect in Å, C_Q in MHz in the perfect film in r²SCAN, the same here in r²SCAN, LAK and HSE06, and η here in r²SCAN", "rows": ["Zn 60 (4 O, was 5 O) 2.41 -18.6 -16.5 -16.8 -17.1 0.23", "O 140 (In2Zn2) 2.53 1.70 -1.47 -1.46 -1.51 0.79", "O 119 (In2GaZn) 2.94 -3.02 -3.37 -3.18 -3.42 0.20", "O 142 (InGa2) 3.03 5.66 5.99 5.52 6.21 0.32", "O 106 (In2GaZn) 3.07 2.95 4.02 3.84 4.14 0.61", "Zn 54 (4 O) 3.12 -20.7 -25.4 -25.7 -26.5 0.94", "O 81 (In3, was In4) 3.21 2.18 2.76 2.52 2.97 0.61", "O 154 (In3) 3.23 4.06 4.06 3.77 4.15 0.13", "O 76 (InGaZn) 3.24 4.50 -3.84 -3.57 -4.07 0.91", "O 84 (In4) 3.25 1.68 -1.10 -1.02 -1.24 0.87", "Ga 26 (4 O) 3.55 16.7 -17.7 -17.7 -18.7 0.78", "Zn 56 (4 O) 3.59 36.0 36.6 37.5 37.3 0.20", "O 115 (In2GaZn) 3.61 1.83 2.15 2.01 2.22 0.54", "O 164 (InGaZn2, was GaZn2) 3.64 3.29 -3.42 -3.17 -3.58 0.90", "In 5 (5 O, was 6 O) 3.65 -289 -316 -312 -335 0.69", "In 9 (6 O) 3.83 142 114 114 118 0.93", "O 126 (In2Ga) 3.96 6.02 6.05 5.64 6.32 0.47", "In 6 (6 O, was 5 O) 3.97 293 284 279 300 0.50"]}, "run_times": ["r²SCAN ground state, with core levels and field gradients, in VASP, 2 runs (167 to 168 atoms): 653 to 808 s each on 16 vCPUs (AMD EPYC, Intel Xeon).", "LAK ground state, with core levels and field gradients, in VASP (167 atoms): 750 s on 16 vCPUs (Intel Xeon).", "HSE06 ground state, with core levels and field gradients, in VASP (167 atoms): 5,618 s on 16 vCPUs (Intel Xeon)."]}